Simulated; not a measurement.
{"series": "A free film of Hf0.5Zr0.5O2 with faces that come from the fluorite cube's {100}, 6 layers of cations thick, at its crystal's own lattice, with 1 × (O replaced by NH) on each face of the cell", "what_changes": "the phase and its face", "about": "These values are gathered from the members' own records, and the series may have further members that aren't given here. A pair of members is compared in the methods that have both. The methods disagree on it if two put it in opposite orders, each by more than any stated margin, and it's otherwise too close to tell if one is within that margin. Signs are counted likewise. A percentage is null where the mean size is within the margin. Agreement between methods doesn't show that they're right.", "quantities": [{"quantity": "the mean surface energy of its two faces, against free NH3 and H2O at 0 K, in J/m²", "methods_and_checks": ["Single points, in VASP unless another code is named, on r²SCAN+rVV10 structures that the learned potential PET-MAD searched, at 0 K with static nuclei. One-shot HSE06 is HSE06's energy and levels on r²SCAN+rVV10's orbitals, without self-consistency. It hasn't been checked against measurements. A search with twice the effort, from another seed, found a lower form, by over 0.02 J/m², in 3 of 34 films with an ending or moved ions that keep their phase. The largest gain was 0.09 J/m², or 8% of their mean surface energy. The records give the forms so found, but a film with no such start may have missed as much."], "members": [{"member": "antipolar orthorhombic (Pbca), (100)", "note": "The bare film that its change counts from is only metastable, 0.36 J/m² over one that has left the phase, in r²SCAN+rVV10.", "r²SCAN+rVV10": 2.949, "r²SCAN": 2.688, "PBEsol": 2.575, "LDA": 2.886, "one-shot HSE06": 2.516, "HSE06": 2.515}, {"member": "monoclinic (P2₁/c), (001)", "r²SCAN+rVV10": 2.575, "r²SCAN": 2.342, "PBEsol": 2.244, "LDA": 2.518, "one-shot HSE06": 2.175, "HSE06": 2.174}, {"member": "monoclinic (P2₁/c), (010)", "r²SCAN+rVV10": 2.366, "r²SCAN": 2.165, "PBEsol": 2.048, "LDA": 2.281, "one-shot HSE06": 2.015, "HSE06": 2.014}, {"member": "monoclinic (P2₁/c), (100)", "r²SCAN+rVV10": 2.742, "r²SCAN": 2.535, "PBEsol": 2.277, "LDA": 2.477, "one-shot HSE06": 2.325, "HSE06": 2.323}, {"member": "non-polar orthorhombic (Pbcn), (100)", "note": "A film that we count as having left this phase is 0.20 J/m² lower in r²SCAN+rVV10. Any faces with which it leaves its phase are passed over, so its faces needn't be those that it has at other thicknesses. The bare film that its change counts from is only metastable, 0.41 J/m² over one that has left the phase, in r²SCAN+rVV10.", "r²SCAN+rVV10": 2.862, "r²SCAN": 2.665, "PBEsol": 2.424, "LDA": 2.685, "one-shot HSE06": 2.499, "HSE06": 2.49}, {"member": "polar orthorhombic (Pca2₁), (001)", "note": "It has left its phase, as it was cut, and its middle fits the monoclinic (P2₁/c) crystal."}, {"member": "polar orthorhombic (Pca2₁), (010)", "note": "A film that we count as having left this phase is 0.47 J/m² lower in r²SCAN+rVV10. Any faces with which it leaves its phase are passed over, so its faces needn't be those that it has at other thicknesses. The bare film that its change counts from is only metastable, 0.40 J/m² over one that has left the phase, in r²SCAN+rVV10.", "r²SCAN+rVV10": 2.919, "r²SCAN": 2.666, "PBEsol": 2.551, "LDA": 2.852, "one-shot HSE06": 2.496, "HSE06": 2.493}, {"member": "polar orthorhombic (Pca2₁), (100)", "note": "The bare film that its change counts from is only metastable, 0.04 J/m² over one that has left the phase, in r²SCAN+rVV10.", "r²SCAN+rVV10": 2.535, "r²SCAN": 2.288, "PBEsol": 2.174, "LDA": 2.432, "one-shot HSE06": 2.094, "HSE06": 2.091}, {"member": "tetragonal (P4₂/nmc), (001)", "note": "A film that we count as having left this phase is 0.04 J/m² lower in r²SCAN+rVV10. The bare film that its change counts from is only metastable, 0.13 J/m² over one that has left the phase, in r²SCAN+rVV10.", "r²SCAN+rVV10": 2.346, "r²SCAN": 2.097, "PBEsol": 2.006, "LDA": 2.291, "one-shot HSE06": 1.922, "HSE06": 1.923}, {"member": "tetragonal (P4₂/nmc), (110)", "note": "A film that we count as having left this phase is 0.51 J/m² lower in r²SCAN+rVV10. Any faces with which it leaves its phase are passed over, so its faces needn't be those that it has at other thicknesses. The bare film that its change counts from is only metastable, 0.64 J/m² over one that has left the phase, in r²SCAN+rVV10.", "r²SCAN+rVV10": 2.73, "r²SCAN": 2.477, "PBEsol": 2.375, "LDA": 2.683, "one-shot HSE06": 2.318, "HSE06": 2.317}], "agreement": {"margin": 0.02, "all methods": {"on_each_member's_sign": {"agree": 9, "disagree": 0}, "on_each_pair's_order": {"agree": 29, "disagree": 2, "too_close_to_tell": 5}}, "r²SCAN against r²SCAN+rVV10": {"on_each_member's_sign": {"agree": 9, "disagree": 0}, "on_each_pair's_order": {"agree": 33, "disagree": 0, "too_close_to_tell": 3}, "mean_difference": -0.233, "mean_absolute_difference_as_percent_of_the_mean_size": 8.7, "mean_absolute_difference_in_changes_between_members_as_percent_of_their_mean_size": 10.6}, "PBEsol against r²SCAN+rVV10": {"on_each_member's_sign": {"agree": 9, "disagree": 0}, "on_each_pair's_order": {"agree": 34, "disagree": 0, "too_close_to_tell": 2}, "mean_difference": -0.372, "mean_absolute_difference_as_percent_of_the_mean_size": 13.9, "mean_absolute_difference_in_changes_between_members_as_percent_of_their_mean_size": 20.2}, "LDA against r²SCAN+rVV10": {"on_each_member's_sign": {"agree": 9, "disagree": 0}, "on_each_pair's_order": {"agree": 32, "disagree": 1, "too_close_to_tell": 3}, "mean_difference": -0.102, "mean_absolute_difference_as_percent_of_the_mean_size": 3.8, "mean_absolute_difference_in_changes_between_members_as_percent_of_their_mean_size": 27.6}, "one-shot HSE06 against r²SCAN+rVV10": {"on_each_member's_sign": {"agree": 9, "disagree": 0}, "on_each_pair's_order": {"agree": 31, "disagree": 0, "too_close_to_tell": 5}, "mean_difference": -0.407, "mean_absolute_difference_as_percent_of_the_mean_size": 15.3, "mean_absolute_difference_in_changes_between_members_as_percent_of_their_mean_size": 12.9}, "HSE06 against r²SCAN+rVV10": {"on_each_member's_sign": {"agree": 9, "disagree": 0}, "on_each_pair's_order": {"agree": 33, "disagree": 0, "too_close_to_tell": 3}, "mean_difference": -0.409, "mean_absolute_difference_as_percent_of_the_mean_size": 15.3, "mean_absolute_difference_in_changes_between_members_as_percent_of_their_mean_size": 12.6}}}, {"quantity": "the film's energy over the compound's usual crystal, against free NH3 and H2O at 0 K, in meV per cation", "methods_and_checks": ["Single points, in VASP unless another code is named, on r²SCAN+rVV10 structures that the learned potential PET-MAD searched, at 0 K with static nuclei. One-shot HSE06 is HSE06's energy and levels on r²SCAN+rVV10's orbitals, without self-consistency. It hasn't been checked against measurements. A search with twice the effort, from another seed, found a lower form, by over 0.02 J/m², in 3 of 34 films with an ending or moved ions that keep their phase. The largest gain was 0.09 J/m², or 8% of their mean surface energy. The records give the forms so found, but a film with no such start may have missed as much."], "members": [{"member": "antipolar orthorhombic (Pbca), (100)", "note": "The bare film that its change counts from is only metastable, 0.36 J/m² over one that has left the phase, in r²SCAN+rVV10.", "r²SCAN+rVV10": 835.4, "r²SCAN": 782.5, "PBEsol": 751.2, "LDA": 823.3, "one-shot HSE06": 748.9, "HSE06": 749.4}, {"member": "monoclinic (P2₁/c), (001)", "r²SCAN+rVV10": 713.1, "r²SCAN": 648.5, "PBEsol": 621.2, "LDA": 697.2, "one-shot HSE06": 602.1, "HSE06": 601.7}, {"member": "monoclinic (P2₁/c), (010)", "r²SCAN+rVV10": 653.7, "r²SCAN": 598.2, "PBEsol": 565.8, "LDA": 630.3, "one-shot HSE06": 556.6, "HSE06": 556.5}, {"member": "monoclinic (P2₁/c), (100)", "r²SCAN+rVV10": 782.8, "r²SCAN": 723.8, "PBEsol": 650.1, "LDA": 707.0, "one-shot HSE06": 663.8, "HSE06": 663.0}, {"member": "non-polar orthorhombic (Pbcn), (100)", "note": "A film that we count as having left this phase is 0.20 J/m² lower in r²SCAN+rVV10. Any faces with which it leaves its phase are passed over, so its faces needn't be those that it has at other thicknesses. The bare film that its change counts from is only metastable, 0.41 J/m² over one that has left the phase, in r²SCAN+rVV10.", "r²SCAN+rVV10": 1015.0, "r²SCAN": 929.8, "PBEsol": 894.1, "LDA": 1023.0, "one-shot HSE06": 853.1, "HSE06": 852.5}, {"member": "polar orthorhombic (Pca2₁), (001)", "note": "It has left its phase, as it was cut, and its middle fits the monoclinic (P2₁/c) crystal.", "r²SCAN+rVV10": 717.6, "r²SCAN": 654.8, "PBEsol": 625.6, "LDA": 699.2, "one-shot HSE06": 610.4, "HSE06": 610.1}, {"member": "polar orthorhombic (Pca2₁), (010)", "note": "A film that we count as having left this phase is 0.47 J/m² lower in r²SCAN+rVV10. Any faces with which it leaves its phase are passed over, so its faces needn't be those that it has at other thicknesses. The bare film that its change counts from is only metastable, 0.40 J/m² over one that has left the phase, in r²SCAN+rVV10.", "r²SCAN+rVV10": 845.3, "r²SCAN": 791.4, "PBEsol": 760.1, "LDA": 831.3, "one-shot HSE06": 755.8, "HSE06": 755.4}, {"member": "polar orthorhombic (Pca2₁), (100)", "note": "The bare film that its change counts from is only metastable, 0.04 J/m² over one that has left the phase, in r²SCAN+rVV10.", "r²SCAN+rVV10": 711.2, "r²SCAN": 661.6, "PBEsol": 632.0, "LDA": 688.5, "one-shot HSE06": 621.5, "HSE06": 621.3}, {"member": "tetragonal (P4₂/nmc), (001)", "note": "A film that we count as having left this phase is 0.04 J/m² lower in r²SCAN+rVV10. The bare film that its change counts from is only metastable, 0.13 J/m² over one that has left the phase, in r²SCAN+rVV10.", "r²SCAN+rVV10": 720.1, "r²SCAN": 672.9, "PBEsol": 641.6, "LDA": 695.3, "one-shot HSE06": 638.1, "HSE06": 637.1}, {"member": "tetragonal (P4₂/nmc), (110)", "note": "A film that we count as having left this phase is 0.51 J/m² lower in r²SCAN+rVV10. Any faces with which it leaves its phase are passed over, so its faces needn't be those that it has at other thicknesses. The bare film that its change counts from is only metastable, 0.64 J/m² over one that has left the phase, in r²SCAN+rVV10.", "r²SCAN+rVV10": 839.8, "r²SCAN": 789.9, "PBEsol": 754.6, "LDA": 816.7, "one-shot HSE06": 758.2, "HSE06": 757.0}], "agreement": {"margin": 3.0, "all methods": {"on_each_member's_sign": {"agree": 10, "disagree": 0}, "on_each_pair's_order": {"agree": 38, "disagree": 4, "too_close_to_tell": 3}}, "r²SCAN against r²SCAN+rVV10": {"on_each_member's_sign": {"agree": 10, "disagree": 0}, "on_each_pair's_order": {"agree": 41, "disagree": 1, "too_close_to_tell": 3}, "mean_difference": -58.1, "mean_absolute_difference_as_percent_of_the_mean_size": 7.4, "mean_absolute_difference_in_changes_between_members_as_percent_of_their_mean_size": 10.1}, "PBEsol against r²SCAN+rVV10": {"on_each_member's_sign": {"agree": 10, "disagree": 0}, "on_each_pair's_order": {"agree": 42, "disagree": 1, "too_close_to_tell": 2}, "mean_difference": -93.8, "mean_absolute_difference_as_percent_of_the_mean_size": 12.0, "mean_absolute_difference_in_changes_between_members_as_percent_of_their_mean_size": 16.1}, "LDA against r²SCAN+rVV10": {"on_each_member's_sign": {"agree": 10, "disagree": 0}, "on_each_pair's_order": {"agree": 40, "disagree": 1, "too_close_to_tell": 4}, "mean_difference": -22.2, "mean_absolute_difference_as_percent_of_the_mean_size": 3.0, "mean_absolute_difference_in_changes_between_members_as_percent_of_their_mean_size": 17.5}, "one-shot HSE06 against r²SCAN+rVV10": {"on_each_member's_sign": {"agree": 10, "disagree": 0}, "on_each_pair's_order": {"agree": 41, "disagree": 1, "too_close_to_tell": 3}, "mean_difference": -103.0, "mean_absolute_difference_as_percent_of_the_mean_size": 13.1, "mean_absolute_difference_in_changes_between_members_as_percent_of_their_mean_size": 22.2}, "HSE06 against r²SCAN+rVV10": {"on_each_member's_sign": {"agree": 10, "disagree": 0}, "on_each_pair's_order": {"agree": 41, "disagree": 1, "too_close_to_tell": 3}, "mean_difference": -103.0, "mean_absolute_difference_as_percent_of_the_mean_size": 13.1, "mean_absolute_difference_in_changes_between_members_as_percent_of_their_mean_size": 22.2}}}, {"quantity": "the film's gap, in eV", "methods_and_checks": ["Single points, in VASP unless another code is named, on r²SCAN+rVV10 structures that the learned potential PET-MAD searched, at 0 K with static nuclei. One-shot HSE06 is HSE06's energy and levels on r²SCAN+rVV10's orbitals, without self-consistency. The crystals' ionisation energies in HSE06, one-shot or self-consistent, against 9 from photoemission on oxides and GaN: 7% off on average (our mark is 10%), and 3 are too large in size; the changes between them are 71% off (mark 50%), and 24 of 27 go the right way. This missed our marks. A search with twice the effort, from another seed, found a lower form, by over 0.02 J/m², in 3 of 34 films with an ending or moved ions that keep their phase. The largest gain was 0.09 J/m², or 8% of their mean surface energy. The records give the forms so found, but a film with no such start may have missed as much. With hydrogen on the faces, the levels depend on which of several nearly tied arrangements is lowest. In 33 of our first 94 watered films with several forms, those within 0.1 eV of each other differed by over 0.5 eV in the vacuum's step, and by up to 1.9 eV, or 30% of an ionisation energy. One-shot gaps are wider than self-consistent ones by 10% in TiO2, 32% in CeO2, and within 5% of them in our other compounds that had both."], "members": [{"member": "antipolar orthorhombic (Pbca), (100)", "note": "The bare film that its change counts from is only metastable, 0.36 J/m² over one that has left the phase, in r²SCAN+rVV10.", "r²SCAN+rVV10": 3.15, "one-shot HSE06": 4.14, "HSE06": 4.05}, {"member": "monoclinic (P2₁/c), (001)", "r²SCAN+rVV10": 3.03, "one-shot HSE06": 4.02, "HSE06": 3.93}, {"member": "monoclinic (P2₁/c), (010)", "r²SCAN+rVV10": 3.47, "one-shot HSE06": 4.49, "HSE06": 4.41}, {"member": "monoclinic (P2₁/c), (100)", "r²SCAN+rVV10": 4.18, "one-shot HSE06": 5.25, "HSE06": 5.15}, {"member": "non-polar orthorhombic (Pbcn), (100)", "note": "A film that we count as having left this phase is 0.20 J/m² lower in r²SCAN+rVV10. Any faces with which it leaves its phase are passed over, so its faces needn't be those that it has at other thicknesses. The bare film that its change counts from is only metastable, 0.41 J/m² over one that has left the phase, in r²SCAN+rVV10.", "r²SCAN+rVV10": 3.91, "one-shot HSE06": 4.95, "HSE06": 4.88}, {"member": "polar orthorhombic (Pca2₁), (001)", "note": "It has left its phase, as it was cut, and its middle fits the monoclinic (P2₁/c) crystal.", "r²SCAN+rVV10": 3.24, "one-shot HSE06": 4.21, "HSE06": 4.12}, {"member": "polar orthorhombic (Pca2₁), (010)", "note": "A film that we count as having left this phase is 0.47 J/m² lower in r²SCAN+rVV10. Any faces with which it leaves its phase are passed over, so its faces needn't be those that it has at other thicknesses. The bare film that its change counts from is only metastable, 0.40 J/m² over one that has left the phase, in r²SCAN+rVV10.", "r²SCAN+rVV10": 3.03, "one-shot HSE06": 4.03, "HSE06": 3.94}, {"member": "polar orthorhombic (Pca2₁), (100)", "note": "The bare film that its change counts from is only metastable, 0.04 J/m² over one that has left the phase, in r²SCAN+rVV10.", "r²SCAN+rVV10": 3.02, "one-shot HSE06": 4.02, "HSE06": 3.94}, {"member": "tetragonal (P4₂/nmc), (001)", "note": "A film that we count as having left this phase is 0.04 J/m² lower in r²SCAN+rVV10. The bare film that its change counts from is only metastable, 0.13 J/m² over one that has left the phase, in r²SCAN+rVV10.", "r²SCAN+rVV10": 3.22, "one-shot HSE06": 4.21, "HSE06": 4.13}, {"member": "tetragonal (P4₂/nmc), (110)", "note": "A film that we count as having left this phase is 0.51 J/m² lower in r²SCAN+rVV10. Any faces with which it leaves its phase are passed over, so its faces needn't be those that it has at other thicknesses. The bare film that its change counts from is only metastable, 0.64 J/m² over one that has left the phase, in r²SCAN+rVV10.", "r²SCAN+rVV10": 3.11, "one-shot HSE06": 4.09, "HSE06": 4.0}], "agreement": {"margin": 0.05, "all methods": {"on_each_member's_sign": {"agree": 10, "disagree": 0}, "on_each_pair's_order": {"agree": 40, "disagree": 0, "too_close_to_tell": 5}}, "one-shot HSE06 against r²SCAN+rVV10": {"on_each_member's_sign": {"agree": 10, "disagree": 0}, "on_each_pair's_order": {"agree": 40, "disagree": 0, "too_close_to_tell": 5}, "mean_difference": 1.0, "mean_absolute_difference_as_percent_of_the_mean_size": 30.1, "mean_absolute_difference_in_changes_between_members_as_percent_of_their_mean_size": 7.8}, "HSE06 against r²SCAN+rVV10": {"on_each_member's_sign": {"agree": 10, "disagree": 0}, "on_each_pair's_order": {"agree": 40, "disagree": 0, "too_close_to_tell": 5}, "mean_difference": 0.919, "mean_absolute_difference_as_percent_of_the_mean_size": 27.5, "mean_absolute_difference_in_changes_between_members_as_percent_of_their_mean_size": 8.5}}}, {"quantity": "the crystal's ionisation energy through the film's faces, as their mean, in eV", "methods_and_checks": ["Single points, in VASP unless another code is named, on r²SCAN+rVV10 structures that the learned potential PET-MAD searched, at 0 K with static nuclei. One-shot HSE06 is HSE06's energy and levels on r²SCAN+rVV10's orbitals, without self-consistency. The crystals' ionisation energies in HSE06, one-shot or self-consistent, against 9 from photoemission on oxides and GaN: 7% off on average (our mark is 10%), and 3 are too large in size; the changes between them are 71% off (mark 50%), and 24 of 27 go the right way. This missed our marks. A search with twice the effort, from another seed, found a lower form, by over 0.02 J/m², in 3 of 34 films with an ending or moved ions that keep their phase. The largest gain was 0.09 J/m², or 8% of their mean surface energy. The records give the forms so found, but a film with no such start may have missed as much. With hydrogen on the faces, the levels depend on which of several nearly tied arrangements is lowest. In 33 of our first 94 watered films with several forms, those within 0.1 eV of each other differed by over 0.5 eV in the vacuum's step, and by up to 1.9 eV, or 30% of an ionisation energy. One-shot gaps are wider than self-consistent ones by 10% in TiO2, 32% in CeO2, and within 5% of them in our other compounds that had both."], "members": [{"member": "antipolar orthorhombic (Pbca), (100)", "note": "The bare film that its change counts from is only metastable, 0.36 J/m² over one that has left the phase, in r²SCAN+rVV10.", "r²SCAN+rVV10": 7.0, "one-shot HSE06": 7.76, "HSE06": 7.74}, {"member": "monoclinic (P2₁/c), (001)", "r²SCAN+rVV10": 6.68, "one-shot HSE06": 7.42, "HSE06": 7.38}, {"member": "monoclinic (P2₁/c), (010)", "r²SCAN+rVV10": 7.03, "one-shot HSE06": 7.77, "HSE06": 7.76}, {"member": "monoclinic (P2₁/c), (100)", "r²SCAN+rVV10": 6.35, "one-shot HSE06": 7.08, "HSE06": 7.02}, {"member": "non-polar orthorhombic (Pbcn), (100)", "note": "A film that we count as having left this phase is 0.20 J/m² lower in r²SCAN+rVV10. Any faces with which it leaves its phase are passed over, so its faces needn't be those that it has at other thicknesses. The bare film that its change counts from is only metastable, 0.41 J/m² over one that has left the phase, in r²SCAN+rVV10.", "r²SCAN+rVV10": 6.8, "one-shot HSE06": 7.55, "HSE06": 7.55}, {"member": "polar orthorhombic (Pca2₁), (001)", "note": "It has left its phase, as it was cut, and its middle fits the monoclinic (P2₁/c) crystal."}, {"member": "polar orthorhombic (Pca2₁), (010)", "note": "A film that we count as having left this phase is 0.47 J/m² lower in r²SCAN+rVV10. Any faces with which it leaves its phase are passed over, so its faces needn't be those that it has at other thicknesses. The bare film that its change counts from is only metastable, 0.40 J/m² over one that has left the phase, in r²SCAN+rVV10.", "r²SCAN+rVV10": 6.88, "one-shot HSE06": 7.63, "HSE06": 7.61}, {"member": "polar orthorhombic (Pca2₁), (100)", "note": "The bare film that its change counts from is only metastable, 0.04 J/m² over one that has left the phase, in r²SCAN+rVV10.", "r²SCAN+rVV10": 6.83, "one-shot HSE06": 7.58, "HSE06": 7.57}, {"member": "tetragonal (P4₂/nmc), (001)", "note": "A film that we count as having left this phase is 0.04 J/m² lower in r²SCAN+rVV10. The bare film that its change counts from is only metastable, 0.13 J/m² over one that has left the phase, in r²SCAN+rVV10.", "r²SCAN+rVV10": 7.22, "one-shot HSE06": 7.94, "HSE06": 7.94}, {"member": "tetragonal (P4₂/nmc), (110)", "note": "A film that we count as having left this phase is 0.51 J/m² lower in r²SCAN+rVV10. Any faces with which it leaves its phase are passed over, so its faces needn't be those that it has at other thicknesses. The bare film that its change counts from is only metastable, 0.64 J/m² over one that has left the phase, in r²SCAN+rVV10.", "r²SCAN+rVV10": 7.02, "one-shot HSE06": 7.73, "HSE06": 7.72}], "agreement": {"margin": 0.05, "all methods": {"on_each_member's_sign": {"agree": 9, "disagree": 0}, "on_each_pair's_order": {"agree": 31, "disagree": 0, "too_close_to_tell": 5}}, "one-shot HSE06 against r²SCAN+rVV10": {"on_each_member's_sign": {"agree": 9, "disagree": 0}, "on_each_pair's_order": {"agree": 31, "disagree": 0, "too_close_to_tell": 5}, "mean_difference": 0.739, "mean_absolute_difference_as_percent_of_the_mean_size": 10.8, "mean_absolute_difference_in_changes_between_members_as_percent_of_their_mean_size": 6.6}, "HSE06 against r²SCAN+rVV10": {"on_each_member's_sign": {"agree": 9, "disagree": 0}, "on_each_pair's_order": {"agree": 31, "disagree": 0, "too_close_to_tell": 5}, "mean_difference": 0.72, "mean_absolute_difference_as_percent_of_the_mean_size": 10.5, "mean_absolute_difference_in_changes_between_members_as_percent_of_their_mean_size": 10.3}}}, {"quantity": "the energy of the change from the bare film, against free NH3 and H2O at 0 K, in eV for each (O replaced by NH)", "methods_and_checks": ["Single points, in VASP unless another code is named, on r²SCAN+rVV10 structures that the learned potential PET-MAD searched, at 0 K with static nuclei. One-shot HSE06 is HSE06's energy and levels on r²SCAN+rVV10's orbitals, without self-consistency. It hasn't been checked against measurements. A search with twice the effort, from another seed, found a lower form, by over 0.02 J/m², in 3 of 34 films with an ending or moved ions that keep their phase. The largest gain was 0.09 J/m², or 8% of their mean surface energy. The records give the forms so found, but a film with no such start may have missed as much."], "members": [{"member": "antipolar orthorhombic (Pbca), (100)", "note": "The bare film that its change counts from is only metastable, 0.36 J/m² over one that has left the phase, in r²SCAN+rVV10.", "r²SCAN+rVV10": 1.184, "r²SCAN": 1.163, "PBEsol": 1.233, "LDA": 1.383, "one-shot HSE06": 1.105, "HSE06": 1.113}, {"member": "monoclinic (P2₁/c), (001)", "r²SCAN+rVV10": 1.081, "r²SCAN": 1.117, "PBEsol": 1.037, "LDA": 1.017, "one-shot HSE06": 1.05, "HSE06": 1.051}, {"member": "monoclinic (P2₁/c), (010)", "r²SCAN+rVV10": 1.124, "r²SCAN": 1.161, "PBEsol": 1.08, "LDA": 1.051, "one-shot HSE06": 1.092, "HSE06": 1.093}, {"member": "monoclinic (P2₁/c), (100)", "r²SCAN+rVV10": 1.162, "r²SCAN": 1.199, "PBEsol": 0.994, "LDA": 0.958, "one-shot HSE06": 1.041, "HSE06": 1.042}, {"member": "non-polar orthorhombic (Pbcn), (100)", "note": "A film that we count as having left this phase is 0.20 J/m² lower in r²SCAN+rVV10. Any faces with which it leaves its phase are passed over, so its faces needn't be those that it has at other thicknesses. The bare film that its change counts from is only metastable, 0.41 J/m² over one that has left the phase, in r²SCAN+rVV10.", "r²SCAN+rVV10": 1.119, "r²SCAN": 1.167, "PBEsol": 1.047, "LDA": 1.16, "one-shot HSE06": 1.133, "HSE06": 1.129}, {"member": "polar orthorhombic (Pca2₁), (010)", "note": "A film that we count as having left this phase is 0.47 J/m² lower in r²SCAN+rVV10. Any faces with which it leaves its phase are passed over, so its faces needn't be those that it has at other thicknesses. The bare film that its change counts from is only metastable, 0.40 J/m² over one that has left the phase, in r²SCAN+rVV10.", "r²SCAN+rVV10": 1.19, "r²SCAN": 1.169, "PBEsol": 1.237, "LDA": 1.372, "one-shot HSE06": 1.099, "HSE06": 1.102}, {"member": "polar orthorhombic (Pca2₁), (100)", "note": "The bare film that its change counts from is only metastable, 0.04 J/m² over one that has left the phase, in r²SCAN+rVV10.", "r²SCAN+rVV10": 1.053, "r²SCAN": 1.092, "PBEsol": 1.004, "LDA": 0.971, "one-shot HSE06": 1.022, "HSE06": 1.023}, {"member": "tetragonal (P4₂/nmc), (001)", "note": "A film that we count as having left this phase is 0.04 J/m² lower in r²SCAN+rVV10. The bare film that its change counts from is only metastable, 0.13 J/m² over one that has left the phase, in r²SCAN+rVV10.", "r²SCAN+rVV10": 1.029, "r²SCAN": 1.072, "PBEsol": 0.978, "LDA": 0.939, "one-shot HSE06": 0.999, "HSE06": 0.999}, {"member": "tetragonal (P4₂/nmc), (110)", "note": "A film that we count as having left this phase is 0.51 J/m² lower in r²SCAN+rVV10. Any faces with which it leaves its phase are passed over, so its faces needn't be those that it has at other thicknesses. The bare film that its change counts from is only metastable, 0.64 J/m² over one that has left the phase, in r²SCAN+rVV10.", "r²SCAN+rVV10": 0.88, "r²SCAN": 0.912, "PBEsol": 0.839, "LDA": 0.81, "one-shot HSE06": 0.826, "HSE06": 0.829}], "agreement": {"margin": 0.03, "all methods": {"on_each_member's_sign": {"agree": 9, "disagree": 0}, "on_each_pair's_order": {"agree": 20, "disagree": 6, "too_close_to_tell": 10}}, "r²SCAN against r²SCAN+rVV10": {"on_each_member's_sign": {"agree": 9, "disagree": 0}, "on_each_pair's_order": {"agree": 26, "disagree": 0, "too_close_to_tell": 10}, "mean_difference": 0.0256, "mean_absolute_difference_as_percent_of_the_mean_size": 3.2, "mean_absolute_difference_in_changes_between_members_as_percent_of_their_mean_size": 24.6}, "PBEsol against r²SCAN+rVV10": {"on_each_member's_sign": {"agree": 9, "disagree": 0}, "on_each_pair's_order": {"agree": 24, "disagree": 3, "too_close_to_tell": 9}, "mean_difference": -0.0414, "mean_absolute_difference_as_percent_of_the_mean_size": 5.8, "mean_absolute_difference_in_changes_between_members_as_percent_of_their_mean_size": 63.6}, "LDA against r²SCAN+rVV10": {"on_each_member's_sign": {"agree": 9, "disagree": 0}, "on_each_pair's_order": {"agree": 25, "disagree": 3, "too_close_to_tell": 8}, "mean_difference": -0.0179, "mean_absolute_difference_as_percent_of_the_mean_size": 10.2, "mean_absolute_difference_in_changes_between_members_as_percent_of_their_mean_size": 136.5}, "one-shot HSE06 against r²SCAN+rVV10": {"on_each_member's_sign": {"agree": 9, "disagree": 0}, "on_each_pair's_order": {"agree": 22, "disagree": 3, "too_close_to_tell": 11}, "mean_difference": -0.0506, "mean_absolute_difference_as_percent_of_the_mean_size": 4.9, "mean_absolute_difference_in_changes_between_members_as_percent_of_their_mean_size": 42.8}, "HSE06 against r²SCAN+rVV10": {"on_each_member's_sign": {"agree": 9, "disagree": 0}, "on_each_pair's_order": {"agree": 22, "disagree": 2, "too_close_to_tell": 12}, "mean_difference": -0.049, "mean_absolute_difference_as_percent_of_the_mean_size": 4.7, "mean_absolute_difference_in_changes_between_members_as_percent_of_their_mean_size": 40.5}}}, {"quantity": "the mean surface stress, in N/m", "methods_and_checks": ["Single points, in VASP unless another code is named, on r²SCAN+rVV10 structures that the learned potential PET-MAD searched, at 0 K with static nuclei. One-shot HSE06 is HSE06's energy and levels on r²SCAN+rVV10's orbitals, without self-consistency. It hasn't been checked against measurements. A search with twice the effort, from another seed, found a lower form, by over 0.02 J/m², in 3 of 34 films with an ending or moved ions that keep their phase. The largest gain was 0.09 J/m², or 8% of their mean surface energy. The records give the forms so found, but a film with no such start may have missed as much."], "members": [{"member": "antipolar orthorhombic (Pbca), (100)", "note": "The bare film that its change counts from is only metastable, 0.36 J/m² over one that has left the phase, in r²SCAN+rVV10.", "r²SCAN+rVV10": 3.29}, {"member": "monoclinic (P2₁/c), (001)", "r²SCAN+rVV10": 3.1}, {"member": "monoclinic (P2₁/c), (010)", "r²SCAN+rVV10": 2.21}, {"member": "monoclinic (P2₁/c), (100)", "r²SCAN+rVV10": -1.31}, {"member": "non-polar orthorhombic (Pbcn), (100)", "note": "A film that we count as having left this phase is 0.20 J/m² lower in r²SCAN+rVV10. Any faces with which it leaves its phase are passed over, so its faces needn't be those that it has at other thicknesses. The bare film that its change counts from is only metastable, 0.41 J/m² over one that has left the phase, in r²SCAN+rVV10.", "r²SCAN+rVV10": 3.4}, {"member": "polar orthorhombic (Pca2₁), (001)", "note": "It has left its phase, as it was cut, and its middle fits the monoclinic (P2₁/c) crystal."}, {"member": "polar orthorhombic (Pca2₁), (010)", "note": "A film that we count as having left this phase is 0.47 J/m² lower in r²SCAN+rVV10. Any faces with which it leaves its phase are passed over, so its faces needn't be those that it has at other thicknesses. The bare film that its change counts from is only metastable, 0.40 J/m² over one that has left the phase, in r²SCAN+rVV10.", "r²SCAN+rVV10": 3.31}, {"member": "polar orthorhombic (Pca2₁), (100)", "note": "The bare film that its change counts from is only metastable, 0.04 J/m² over one that has left the phase, in r²SCAN+rVV10.", "r²SCAN+rVV10": 0.13}, {"member": "tetragonal (P4₂/nmc), (001)", "note": "A film that we count as having left this phase is 0.04 J/m² lower in r²SCAN+rVV10. The bare film that its change counts from is only metastable, 0.13 J/m² over one that has left the phase, in r²SCAN+rVV10.", "r²SCAN+rVV10": 1.32}, {"member": "tetragonal (P4₂/nmc), (110)", "note": "A film that we count as having left this phase is 0.51 J/m² lower in r²SCAN+rVV10. Any faces with which it leaves its phase are passed over, so its faces needn't be those that it has at other thicknesses. The bare film that its change counts from is only metastable, 0.64 J/m² over one that has left the phase, in r²SCAN+rVV10.", "r²SCAN+rVV10": 3.45}]}, {"quantity": "the vacuum's level beside the polarisation's negative face, over that beside its positive one, in eV", "methods_and_checks": ["Single points, in VASP unless another code is named, on r²SCAN+rVV10 structures that the learned potential PET-MAD searched, at 0 K with static nuclei. One-shot HSE06 is HSE06's energy and levels on r²SCAN+rVV10's orbitals, without self-consistency. It hasn't been checked against measurements. A search with twice the effort, from another seed, found a lower form, by over 0.02 J/m², in 3 of 34 films with an ending or moved ions that keep their phase. The largest gain was 0.09 J/m², or 8% of their mean surface energy. The records give the forms so found, but a film with no such start may have missed as much. With hydrogen on the faces, the levels depend on which of several nearly tied arrangements is lowest. In 33 of our first 94 watered films with several forms, those within 0.1 eV of each other differed by over 0.5 eV in the vacuum's step, and by up to 1.9 eV, or 30% of an ionisation energy."], "members": [{"member": "polar orthorhombic (Pca2₁), (001)", "note": "It has left its phase, as it was cut, and its middle fits the monoclinic (P2₁/c) crystal.", "r²SCAN+rVV10": -0.32, "r²SCAN": -0.32, "PBEsol": -0.3, "LDA": -0.31}, {"member": "polar orthorhombic (Pca2₁), (100)", "note": "The bare film that its change counts from is only metastable, 0.04 J/m² over one that has left the phase, in r²SCAN+rVV10.", "r²SCAN+rVV10": 0.21, "r²SCAN": 0.21, "PBEsol": 0.2, "LDA": 0.2}], "agreement": {"margin": 0.05, "all methods": {"on_each_member's_sign": {"agree": 2, "disagree": 0}, "on_each_pair's_order": {"agree": 1, "disagree": 0}}, "r²SCAN against r²SCAN+rVV10": {"on_each_member's_sign": {"agree": 2, "disagree": 0}, "on_each_pair's_order": {"agree": 1, "disagree": 0}, "mean_difference": 0.0, "mean_absolute_difference_as_percent_of_the_mean_size": 0.0, "mean_absolute_difference_in_changes_between_members_as_percent_of_their_mean_size": 0.0}, "PBEsol against r²SCAN+rVV10": {"on_each_member's_sign": {"agree": 2, "disagree": 0}, "on_each_pair's_order": {"agree": 1, "disagree": 0}, "mean_difference": 0.005, "mean_absolute_difference_as_percent_of_the_mean_size": 5.7, "mean_absolute_difference_in_changes_between_members_as_percent_of_their_mean_size": 5.7}, "LDA against r²SCAN+rVV10": {"on_each_member's_sign": {"agree": 2, "disagree": 0}, "on_each_pair's_order": {"agree": 1, "disagree": 0}, "mean_difference": 0.0, "mean_absolute_difference_as_percent_of_the_mean_size": 3.8, "mean_absolute_difference_in_changes_between_members_as_percent_of_their_mean_size": 3.8}}}, {"quantity": "the polar shift in the film's middle, as a percentage of the crystal's", "methods_and_checks": ["Single points, in VASP unless another code is named, on r²SCAN+rVV10 structures that the learned potential PET-MAD searched, at 0 K with static nuclei. One-shot HSE06 is HSE06's energy and levels on r²SCAN+rVV10's orbitals, without self-consistency. It hasn't been checked against measurements. A search with twice the effort, from another seed, found a lower form, by over 0.02 J/m², in 3 of 34 films with an ending or moved ions that keep their phase. The largest gain was 0.09 J/m², or 8% of their mean surface energy. The records give the forms so found, but a film with no such start may have missed as much. With hydrogen on the faces, the levels depend on which of several nearly tied arrangements is lowest. In 33 of our first 94 watered films with several forms, those within 0.1 eV of each other differed by over 0.5 eV in the vacuum's step, and by up to 1.9 eV, or 30% of an ionisation energy."], "members": [{"member": "polar orthorhombic (Pca2₁), (001)", "note": "It has left its phase, as it was cut, and its middle fits the monoclinic (P2₁/c) crystal."}, {"member": "polar orthorhombic (Pca2₁), (010)", "note": "A film that we count as having left this phase is 0.47 J/m² lower in r²SCAN+rVV10. Any faces with which it leaves its phase are passed over, so its faces needn't be those that it has at other thicknesses. The bare film that its change counts from is only metastable, 0.40 J/m² over one that has left the phase, in r²SCAN+rVV10.", "r²SCAN+rVV10": 95.0}, {"member": "polar orthorhombic (Pca2₁), (100)", "note": "The bare film that its change counts from is only metastable, 0.04 J/m² over one that has left the phase, in r²SCAN+rVV10.", "r²SCAN+rVV10": 83.0}]}]}